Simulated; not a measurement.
{"formula": "Zr3Cu", "space_group": "P4/mmm", "property": "surface energy and work function", "of": {"face": "(1 0 0)", "termination": "half a plane of Zr, with ZrCu at 1.60 Å beneath it as cut"}, "method": {"name": "r²SCAN on a slab", "program": "dft", "known_error": "In our r²SCAN tests, work functions were 0.2 eV too low on average and up to 0.7 (37 faces of 16 crystals), and five elements' mean surface energies within 21% of measurement; compounds' are untested."}, "notes": ["The surface stress is rough: in our test on one face of a metal, it went from 0.8 to 1.9 N/m with the mesh and the thickness.", "The cut leaves half of one plane on each side, and a face that ends in a whole plane can have very different values.", "The cut breaks 27.6 Zr–Zr (3.18 to 3.19 Å), 15.8 Zr–Cu (2.85 Å) and 3.9 Cu–Cu (3.19 Å) bonds per nm², for the two new faces together.", "The slab is bare and stoichiometric. A learned potential (PET-OMat) chose its cut and starting positions, from which r²SCAN relaxed it. A reconstruction may have been missed, and no other thickness was tried."], "structure": {"cell": {"a": 3.19, "c": 7.958}, "sites": [["Zr", "1a", 0, 0, 0], ["Zr", "2h", 0.5, 0.5, 0.281], ["Cu", "1b", 0, 0, 0.5]], "relaxed_in": "r²SCAN", "starting_structure": "a calculated one from the Alexandria database", "slab": {"atoms": 40, "thickness_A": 16.0, "surface_cell": {"a": 3.19, "b": 15.92, "gamma": 90.0}}}, "values": {"surface_energy_J_per_m2": 1.99, "work_function_eV": 3.74, "tensile_surface_stress_averaged_over_directions_N_per_m": 1.3, "outer_atoms_move_out_from_slab_middle_A": {"Zr": -0.22}}, "ground_state": {"method": "r²SCAN", "program": "dft", "energy_above_hull_meV_per_atom": 25, "magnetic_order": "none"}, "notes_on_the_results": {"notes": ["Another cut of this face gives 1.92 J/m², as the mean of its two sides."]}, "run_times": {"this_property": ["The learned potential PET-OMat, first guess at the structure, which DFT may not use (4 atoms): 9 s on 4 vCPUs (AMD EPYC).", "The learned potential PET-OMat, screening and relaxations of candidate slabs, 3 runs (at most 112 atoms): from 33 s (1 face) to 3.9 min (14 faces) on 16 vCPUs (AMD EPYC), summing to 5.2 min.", "r²SCAN relaxation in a fixed cell, 3 runs (cell with vacuum): from 28 s (28 atoms, 40 k-points, 5 steps) to 1.7 min (20 atoms, 60 k-points, 6 steps) on 16 vCPUs, summing to 3.0 min.", "r²SCAN relaxation in a fixed cell, 2 runs (8 atoms, 144 k-points, cell with vacuum): 43 s (5 steps) and 46 s (4 steps) on 4 vCPUs (Intel Xeon).", "r²SCAN single point, 3 runs (cell with vacuum): from 28 s (20 atoms, 119 k-points) to 53 s (40 atoms, 68 k-points) on 16 vCPUs (AMD EPYC), summing to 1.9 min.", "r²SCAN single point, 6 runs: from 25 s (4 atoms, 2,601 k-points) to 65 s (8 atoms, 1,428 k-points) on 4 vCPUs, summing to 4.4 min.", "Together these used 3.1 vCPU-hours.", "These runs were for 5 cuts of its faces together."]}}